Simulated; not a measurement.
{"formula": "HfZrO4", "space_group": "P2_1", "property": "surface energy and band edges", "of": {"face": "(1 0 2)", "termination": "ZrO, with HfO at 0.31 Å beneath it as cut"}, "method": {"name": "r²SCAN on a slab, with HSE06 for the band edges that are marked so", "program": "dft", "known_error": "In our tests on ten faces, ionisation energies were on average 0.4 eV off in HSE06 and 0.8 in r²SCAN, and up to 1.1 and 1.7 too low (MgO), and seven faces' affinities 0.3 and 0.4 eV off on average, and up to 0.9 and 1.2; the surface energy is untested."}, "notes": ["The band edges are the crystal's own, and leave out the face's states in the gap.", "The cut breaks 10.4 Hf–O (2.11 to 2.25 Å) and 10.4 Zr–O (2.14 to 2.26 Å) bonds per nm², for the two new faces together.", "The slab is bare and stoichiometric. A learned potential (PET-OMat) chose its cut and starting positions, from which r²SCAN relaxed it, with its middle held. A reconstruction may have been missed.", "The values leave out spin–orbit coupling.", "The remaining notes are on the crystal's structure and ground state.", "The gap in r²SCAN is typically 20 to 30% too narrow, by our tests."], "structure": {"cell": {"a": 5.051, "b": 5.078, "c": 5.267, "beta": 90.03}, "sites": [["Hf", "2a", 0.2324, 0, 0.032], ["Zr", "2a", 0.2341, 0.5011, 0.4687], ["O", "2a", 0.0367, 0.2498, 0.7327], ["O", "2a", 0.0386, 0.7501, 0.7709], ["O", "2a", 0.428, 0.1387, 0.3662], ["O", "2a", 0.4338, 0.6433, 0.133]], "relaxed_in": "r²SCAN", "starting_structure": "an ordered model of a disordered alloy, made by putting other elements into a structure from the Materials Project or the Crystallography Open Database and relaxing it with the learned potential PET-OMat", "slab": {"atoms": 96, "thickness_A": 18.7, "surface_cell": {"a": 5.08, "b": 11.4, "gamma": 90.0}}}, "values": {"surface_energy_J_per_m2": 1.51, "ionisation_energy_eV": 6.88, "electron_affinity_eV": 2.3, "ionisation_energy_hse06_eV": 7.62, "electron_affinity_hse06_eV": 1.91, "gap_at_face_eV": 4.11, "filled_surface_states_above_valence_top_eV": 0.48, "tensile_surface_stress_averaged_over_directions_N_per_m": -1.5, "outer_atoms_move_out_from_slab_middle_A": {"Zr": -0.66, "O": 0.11}}, "ground_state": {"method": "r²SCAN", "program": "dft", "energy_above_hull_meV_per_atom": 19, "magnetic_order": "none"}, "notes_on_the_results": {"notes": ["Relaxing forms new Zr–O bonds of 2.10 Å in place of severed ones."]}, "run_times": {"this_property": ["The learned potential PET-OMat, first guess at the structure, which DFT may not use (12 atoms): 8 s on 4 vCPUs (Intel Xeon).", "The learned potential PET-OMat, screening and relaxations of candidate slabs, 4 runs (at most 128 atoms): from 60 s (1 face) to 7.0 min (12 faces) on 16 vCPUs, summing to 12 min.", "r²SCAN relaxation in a fixed cell, 6 runs (cell with vacuum): from 14 s (24 atoms, 16 k-points, 5 steps) to 1.8 min (96 atoms, 8 k-points, 8 steps) on 16 vCPUs, summing to 5.2 min.", "r²SCAN single point, 6 runs (cell with vacuum): from 17 s (60 atoms, 6 k-points) to 50 s (96 atoms, 8 k-points) on 16 vCPUs, summing to 3.1 min.", "r²SCAN single point, 7 runs: from 13 s (12 atoms, 80 k-points) to 61 s (36 atoms, 12 k-points, cell with vacuum) on 4 vCPUs, summing to 3.0 min.", "r²SCAN single point with band energies, 3 runs (cell with vacuum): from 54 s (36 atoms, 16 k-points, bands at 38 k-points) to 2.2 min (96 atoms, 8 k-points, bands at 18 k-points) on 16 vCPUs (AMD EPYC), summing to 4.2 min.", "r²SCAN single point with band energies, 2 runs (12 atoms, bands at 1 k-point): 8 s (36 k-points) and 11 s (54 k-points) on 4 vCPUs (AMD EPYC).", "HSE06 single point with band energies (12 atoms, 36 k-points, bands at 3 k-points): 19 s on 16 vCPUs (AMD EPYC).", "HSE06 single point, 3 runs (cell with vacuum): from 2.9 min (24 atoms, 9 k-points) to 2.2 h (60 atoms, 6 k-points) on 16 vCPUs (AMD EPYC), summing to 2.3 h.", "Together these used 44 vCPU-hours.", "These runs were for 3 cuts of its faces together."]}}